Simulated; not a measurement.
{"material": "amorphous Ge₁₀Te₆₃Se₂₇", "family": "selector and phase-change alloys", "design": {"base": "Te", "second": "Ge", "second_percent": 10, "third": "Se", "third_percent": 27, "fourth": null, "fourth_percent": 0}, "nominal_atomic_percent": {"Ge": 10.0, "Se": 27.0, "Te": 63.0}, "method": "One cell of this glass, which learned potentials quenched from the melt and DFT then relaxed. One cell's values scatter about the glass's. The melts were cooled under a load, which was chosen to bring six trial glasses near their measured densities. So fast a quench leaves more disorder than a real glass has, and the composition may really crystallise or unmix. VASP then calculated the cells in r²SCAN+rVV10 at one k-point, without spin. A cell counts as relaxed if no force is over 0.15 eV/Å. A learned potential proposes how the ions follow a strain or a field, and directions in which it slides are pinned. That can leave one cell's modulus a fifth too high. The moduli are Voigt's averages, an upper bound. Neighbours are counted within 0.4 Å of the sum of their covalent radii but not across four-membered rings, and their means are over the atoms. The mean bond length averages each kind of bond's median. The formation energy is from the elements' crystals and molecules, whose runs had their own cutoff and k-meshes, with no correction. The electrons' responses are plain r²SCAN's. The spectrum is of independent electrons on a finer mesh, with the empty bands raised by HSE06's shift. Tauc's line is fitted where α is 100,000 to 400,000 per cm. The index is at 1550 nm, from that spectrum alone. The index leaves out the defects' absorption, below the Tauc gap or under 0.25 eV in r²SCAN. A nearly gapless cell's index can be a fifth from the others'.", "check_against_measurements": {"summary": "Against measurements on chalcogenide films and glasses, this method's mean error, and its root-mean-square error in a change, were: density 3% low and 4% (32 cases, and 1 with no value); Young's modulus 14% low and 20% (32 cases); index 7% high and 11% (18 cases); dielectric constant κ 4% high and 24% (8 cases, and 2 with no value); Tauc gap 22% low and 29% (27 cases). Over amorphous materials of all sorts, they were 1% high and 2% for 50 bond lengths, and 1% high and 13% for 53 coordination numbers. Between like materials the Tauc gap did no better than predicting no change. There were too few cases to judge dielectric constant κ. No formation energy or thermal conductivity was compared.", "properties": {"density": {"bar": "met", "least_change_taken_as_resolved": "10%"}, "Young's modulus": {"bar": "missed, with an error in a change of 20%, against a bar of 13% and 44% for predicting no change", "least_change_taken_as_resolved": "22%"}, "refractive index": {"bar": "missed, with an error in a change of 11%, against a bar of 3.5% and 22% for predicting no change", "least_change_taken_as_resolved": "13%"}, "mean bond length": {"bar": "missed, with an error in a change of 2.7% among films, against a bar of 2% and 22% for predicting no change", "least_change_taken_as_resolved": "4%"}, "mean coordination number": {"bar": "missed, with an error in a change of 13% (15% among films), against a bar of 10% and 69% for predicting no change", "least_change_taken_as_resolved": "17%"}}, "failed": {"Tauc gap, between like materials": "an error in a change of 29%, against a bar of 9% and 24% for predicting no change"}}, "atoms_in_the_cell": {"Ge": 10, "Se": 27, "Te": 63}, "density_g_per_cm3": 5.21, "youngs_modulus_gpa": 19.228, "mean_coordination": 2.4, "mean_bond_length_angstrom": 2.666, "formation_energy_ev_per_atom": 0.033, "bulk_modulus_gpa": 13.593, "shear_modulus_gpa": 7.604, "failures": [], "structure_from_the_learned_potential": {"cubic_cell_side_angstrom": 15.072, "positions_angstrom": {"Ge": [[2.042, 11.028, 13.857], [3.832, 3.076, 6.906], [12.591, 0.059, 11.438], [14.954, 10.76, 1.929], [10.278, 2.942, 5.204], [0.785, 2.589, 8.448], [2.45, 11.677, 4.465], [13.845, 0.412, 7.873], [0.998, 5.501, 10.583], [0.891, 13.75, 11.863]], "Se": [[1.641, 3.972, 6.752], [11.208, 1.984, 11.591], [5.653, 9.053, 9.273], [14.785, 0.742, 11.952], [1.128, 0.261, 8.136], [4.489, 12.79, 4.543], [9.223, 6.609, 0.422], [9.306, 5.02, 5.771], [4.789, 3.166, 9.085], [1.03, 9.464, 0.288], [1.179, 12.605, 2.664], [2.673, 9.269, 4.357], [10.447, 1.578, 7.129], [5.192, 4.648, 5.692], [13.531, 14.914, 5.617], [0.98, 13.13, 14.152], [7.04, 1.843, 11.727], [12.428, 3.122, 4.231], [12.53, 14.075, 9.294], [1.702, 3.205, 10.551], [2.994, 14.333, 10.902], [2.286, 1.033, 4.108], [0.034, 11.952, 10.593], [13.495, 2.709, 8.358], [6.039, 11.277, 2.966], [1.205, 11.933, 6.498], [14.082, 5.667, 9.289]], "Te": [[12.017, 8.607, 2.184], [8.412, 1.63, 3.83], [0.346, 5.872, 13.152], [6.203, 6.229, 0.506], [7.954, 12.925, 6.801], [5.989, 10.396, 12.353], [4.575, 11.191, 14.543], [9.261, 5.954, 3.263], [1.834, 9.748, 7.699], [6.737, 4.15, 13.417], [6.76, 7.582, 7.34], [8.692, 13.464, 11.764], [0.067, 5.461, 2.437], [8.784, 0.812, 14.862], [12.465, 11.542, 1.37], [4.236, 0.766, 5.721], [4.446, 10.979, 8.209], [10.513, 0.616, 1.927], [8.335, 1.599, 9.579], [4.316, 14.982, 12.985], [6.892, 14.117, 0.73], [4.078, 9.103, 2.23], [10.494, 9.632, 13.686], [8.342, 12.778, 3.716], [12.685, 11.026, 7.517], [3.882, 7.26, 12.368], [10.262, 5.886, 8.622], [3.247, 4.193, 13.325], [3.376, 5.653, 0.64], [9.536, 4.361, 14.397], [12.357, 5.477, 3.003], [6.52, 14.857, 8.17], [6.985, 6.244, 11.594], [11.019, 14.269, 5.894], [0.051, 2.969, 1.121], [3.968, 6.8, 6.285], [12.158, 11.605, 4.834], [6.376, 7.542, 3.327], [9.425, 10.49, 4.98], [13.146, 3.67, 12.287], [12.634, 3.099, 14.949], [13.128, 9.89, 12.934], [8.93, 12.095, 0.722], [14.422, 8.779, 3.544], [2.464, 1.519, 14.182], [13.909, 8.597, 7.198], [7.029, 3.592, 7.863], [5.205, 2.059, 1.315], [6.455, 9.637, 5.32], [9.563, 8.434, 7.819], [9.568, 9.241, 11.078], [6.252, 12.701, 10.736], [12.913, 7.081, 12.914], [13.455, 8.046, 10.044], [1.663, 10.107, 11.455], [11.83, 13.213, 13.061], [9.81, 5.621, 11.349], [7.202, 3.776, 2.415], [3.019, 3.104, 2.701], [10.264, 11.783, 10.213], [7.705, 9.642, 1.361], [3.036, 6.92, 9.769], [12.839, 14.376, 0.328]]}}, "structure_relaxed_by_dft": {"cubic_cell_side_angstrom": 15.144, "positions_angstrom": {"Ge": [[2.233, 11.34, 13.728], [4.099, 2.908, 7.13], [12.587, 0.11, 11.31], [15.075, 10.761, 1.7], [10.277, 2.839, 5.078], [0.934, 2.605, 8.626], [2.293, 11.271, 4.438], [14.056, 0.426, 7.786], [1.067, 5.506, 10.807], [0.855, 13.959, 11.824]], "Se": [[1.981, 3.931, 6.927], [11.376, 2.15, 11.56], [5.706, 9.152, 9.365], [14.705, 0.775, 12.029], [1.242, 0.259, 8.283], [4.323, 12.465, 4.713], [9.358, 6.474, 0.231], [9.323, 4.95, 5.618], [5.219, 3.313, 9.154], [1.208, 9.619, 15.088], [1.155, 12.514, 2.718], [2.584, 8.929, 3.948], [10.604, 1.548, 7.05], [5.501, 4.061, 5.488], [13.78, 14.814, 5.593], [0.956, 13.285, 14.125], [7.674, 1.435, 12.228], [12.401, 3.118, 4.067], [12.569, 14.281, 9.132], [1.711, 3.201, 10.794], [2.903, 14.98, 11.053], [2.425, 0.755, 4.544], [0.102, 12.1, 10.577], [13.748, 2.75, 8.208], [6.101, 11.043, 2.517], [0.971, 11.523, 6.42], [14.217, 5.668, 9.528]], "Te": [[12.014, 8.516, 2.278], [8.492, 1.445, 3.759], [0.502, 5.878, 13.424], [6.0, 6.125, 0.711], [7.142, 12.955, 8.2], [5.328, 9.977, 11.98], [4.717, 11.528, 14.519], [9.428, 5.684, 2.774], [1.57, 9.381, 7.642], [7.098, 4.086, 12.8], [6.908, 7.711, 6.636], [8.129, 13.26, 12.432], [15.099, 5.508, 2.363], [9.492, 0.787, 14.895], [12.636, 11.627, 1.127], [4.43, 0.492, 6.15], [4.223, 10.734, 8.049], [10.924, 0.214, 2.082], [8.681, 1.475, 9.873], [4.134, 0.228, 13.257], [7.421, 14.214, 0.443], [3.95, 9.878, 1.571], [10.448, 9.904, 13.402], [8.08, 13.488, 5.556], [12.592, 11.058, 7.564], [4.292, 6.917, 12.404], [10.287, 5.877, 8.511], [3.114, 3.981, 13.856], [3.291, 5.613, 0.989], [9.635, 4.419, 13.889], [12.335, 5.758, 3.411], [6.299, 0.432, 8.828], [7.23, 6.798, 11.62], [11.151, 14.396, 5.789], [14.97, 2.844, 1.544], [4.201, 6.526, 4.915], [11.749, 11.376, 4.948], [6.572, 7.15, 3.63], [8.963, 10.865, 5.249], [13.238, 3.768, 12.548], [12.631, 2.977, 0.047], [13.151, 10.151, 12.741], [9.308, 12.416, 1.58], [14.572, 8.776, 3.347], [2.076, 1.486, 14.609], [13.695, 8.559, 7.296], [7.293, 4.161, 7.4], [5.069, 1.779, 1.579], [5.648, 10.258, 5.535], [9.523, 8.391, 7.413], [9.596, 9.541, 10.783], [5.752, 12.704, 11.178], [13.209, 7.33, 13.136], [13.542, 8.106, 10.249], [2.291, 10.753, 11.165], [11.587, 13.246, 12.672], [10.086, 6.656, 11.185], [7.186, 3.461, 2.109], [3.046, 2.845, 3.176], [9.922, 12.657, 10.357], [8.02, 9.992, 1.072], [3.093, 6.897, 9.921], [13.125, 14.34, 0.461]]}}, "run_times": ["melt and quench on a learned NEP in LAMMPS, and an anneal on PET-MAD-S 1.6, 6 runs (100 atoms): 1,258 to 1,329 s each on 4 vCPUs (AMD EPYC).", "r²SCAN+rVV10 relaxation in VASP, 6 runs (100 atoms): 1,192 to 3,141 s each on 16 vCPUs (AMD EPYC).", "r²SCAN response to a field in VASP, with no result: 149 s on 16 vCPUs (AMD EPYC).", "r²SCAN+rVV10 elastic constants in VASP, 6 runs (100 atoms): 1,263 to 1,999 s each on 16 vCPUs (AMD EPYC, Intel Xeon).", "HSE06 levels in VASP, 4 runs (100 atoms): 231 to 309 s each on 16 vCPUs (AMD EPYC, Intel Xeon).", "r²SCAN optical spectrum in VASP, 4 runs (100 atoms): 714 to 904 s each on 16 vCPUs (AMD EPYC).", "r²SCAN response to a field in VASP, 3 runs (100 atoms): 4,193 to 9,766 s each on 16 vCPUs (AMD EPYC).", "r²SCAN+rVV10 force constants in VASP, 2 runs (100 atoms): 660 to 675 s each on 16 vCPUs (AMD EPYC, Intel Xeon)."]}